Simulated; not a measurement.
{"formula": "RbInICl", "space_group": "R3m", "property": "band gap", "method": {"name": "HSE06, without phonons or spin–orbit coupling, but for the values that name the coupling", "program": "dft", "known_error": "In our tests on 31 oxides and halides of Zn, Cd, Ga, In, Ge, Sn or Sb, HSE06's gap was nearly always narrower than the measured one, by 0.55 eV on average."}, "notes": ["HSE06's band edges were sought on its k-mesh, at points where the ground state's bands lie at or near their edges, and where its own levels pointed to a narrower gap. So a place that symmetry doesn't fix is usually taken from those bands, and is only rough.", "The change that spin–orbit coupling makes to the gap is from HSE06 made self-consistent with it.", "Coordinates of k are in the reciprocal axes of the conventional cell."], "values": {"band_gap_eV": 3.37, "gap_type": "indirect, but nearly direct", "valence_top_at": "near k = (0.07, 0.07, 1.5)", "conduction_bottom_at": "zone-boundary point k = (0, 0, 1.5)", "least_direct_gap_eV": 3.39, "least_direct_gap_at": "zone-boundary point k = (0, 0, 1.5)", "band_gap_with_spin_orbit_eV": 3.2, "gap_type_with_spin_orbit": "indirect", "least_direct_gap_with_spin_orbit_eV": 3.3}, "structure": {"cell": {"a": 4.621, "c": 25.149}, "sites": [["Rb", "3a", 0, 0, 0], ["In", "3a", 0, 0, 0.1502], ["I", "3a", 0, 0, 0.5675], ["Cl", "3a", 0, 0, 0.7404]], "relaxed_in": "r²SCAN+rVV10", "starting_structure": "a calculated one from the Alexandria database"}, "ground_state": {"method": "r²SCAN+rVV10", "program": "dft", "energy_above_hull_meV_per_atom": 105, "band_gap_eV": 2.92, "band_gap_with_spin_orbit_eV": 2.78, "magnetic_order": "none"}, "notes_on_the_results": {"notes": ["At their nearest, the two edges' k-points lie 0.20 Å⁻¹ apart."]}, "run_times": {"this_property": ["HSE06 single point with band energies, 2 runs (4 atoms, bands at 3 k-points): 9 s (36 k-points) and 12 s (64 k-points) on 16 vCPUs.", "HSE06+SOC single point with band energies (4 atoms, 36 k-points, bands at 3 k-points): 94 s on 16 vCPUs (Intel Xeon).", "Together these used 31 vCPU-minutes."]}}